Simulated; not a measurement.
{"formula": "CuWO4", "space_group": "P-1", "property": "relaxed structure and ground state", "method": {"name": "rev-vdW-DF2", "program": "VASP 6.6.1", "in_general": "The crystal is relaxed with density functional theory in VASP, a plane-wave PAW code, using rev-vdW-DF2, a nonlocal van der Waals functional, with spin. DFT starts from a learned potential's guess (PET-MAD or PET-OMat) where that lies near the starting structure, and from the starting structure too where the guess goes far. A few collinear magnetic orders are tried wherever a moment survives, and the relaxation keeps the starting symmetry unless such an order lowers it. All this is at 0 K, for perfectly ordered crystals, without zero-point energy, spin–orbit coupling or a Hubbard U. VASP gives the energies, forces and stresses, and our own optimiser moves the atoms and the cell, with the stress corrected for the finite cutoff."}, "structure": {"cell": {"a": 4.718, "b": 4.904, "c": 5.925, "alpha": 87.56, "beta": 82.2, "gamma": 86.93}, "sites": [["Cu", "2i", 0.0045, 0.2503, 0.3422], ["W", "2i", 0.4816, 0.2537, 0.829], ["O", "2i", 0.2322, 0.9053, 0.3803], ["O", "2i", 0.251, 0.4295, 0.649], ["O", "2i", 0.2821, 0.9471, 0.9124], ["O", "2i", 0.2852, 0.4296, 0.1193]], "relaxed_in": "rev-vdW-DF2", "starting_structure": "a measured one from the Crystallography Open Database", "before_relaxation": {"space_group": "P-1", "cell": {"a": 4.71, "b": 4.885, "c": 5.845, "alpha": 88.35, "beta": 82.8, "gamma": 87.49}, "sites": [["Cu", "2i", 0.0065, 0.2445, 0.3392], ["W", "2i", 0.4775, 0.2553, 0.8271], ["O", "2i", 0.2365, 0.9015, 0.3802], ["O", "2i", 0.2527, 0.4255, 0.6433], ["O", "2i", 0.2825, 0.9465, 0.909], ["O", "2i", 0.2845, 0.4271, 0.1222]]}}, "values": {"volume_Å3_per_atom": 11.29, "density_g_per_cm3": 7.63, "formation_energy_eV_per_atom": -1.719, "band_gap_eV": 0.52, "least_direct_gap_eV": 0.6, "magnetic_order": "antiferromagnetic", "net_spin_moment_μB_per_formula_unit": 0.0, "largest_atomic_spin_moment_μB": 0.55}, "measured": ["Measured at an unlisted temperature: a = 4.710 Å, b = 4.885 Å, c = 5.845 Å, α = 88.35°, β = 82.80° and γ = 87.49° (Schofield et al., Acta Crystallographica B, 1997; COD 2101692). The relaxed volume is 1.7% larger. In the measured cell, the relaxed fractional coordinates put every atom within 0.04 Å of its measured place."], "notes_on_the_results": {"notes": ["Relaxed CuWO₄: space group P-1, 12 atoms in the primitive cell, 11.29 Å³ per atom, 7.63 g/cm³", "Neighbours: Cu has 6 O (4 at 1.93 to 2.00 and 2 at 2.42 to 2.50 Å) [CuO₆ octahedron, uneven bonds, angles 80 to 100°]. W has 6 O at 1.79 to 2.19 Å [WO₆ octahedron, uneven bonds, angles 73 to 103°]. O1 has 1 W at 1.87 Å and 2 Cu at 1.98 and 2.00 Å. O2 has 1 W at 1.79 Å and 2 Cu at 1.93 and 2.50 Å. O3 has 2 W at 1.83 and 2.19 Å (103° apart) and 1 Cu at 2.42 Å. O4 has 1 Cu at 1.96 Å and 2 W at 2.01 and 2.04 Å. The shortest Cu–Cu distance is 3.02 Å, W–W 3.15 Å and Cu–W 3.45 Å.", "Formation energy: −1.719 eV per atom, from fcc Cu (space group Fm-3m), bcc W (space group Im-3m) and O₂ molecules.", "Magnetism: antiferromagnetic, with no net moment. Spins are opposed in all of the Cu–Cu pairs at 3.02 Å and in none at 3.14 Å. The spins form alternating (1 −1 2) layers, 2.3 Å apart. The moments within atomic spheres, whose radii are about 0.4 of each atom's shortest bond and so grow with it, are Cu ±0.55, O2 ±0.05, O4 ±0.05 μB.", "This is the lowest state found from 13 collinear starts. On the structure relaxed from parallel spins, rougher runs with fewer k-points give the states these energies in meV per Cu, by the share of Cu–Cu pairs that are opposed: this order (all at 2.99 Å, none at 3.14 Å, none at 4.68 Å and all at 4.71 Å), −37; all at 2.99 Å, all at 3.14 Å, all at 4.68 Å and none at 4.71 Å, −30; none at 2.99 Å, all at 3.14 Å, all at 4.68 Å and none at 4.71 Å, −30; all at 2.99 Å, none at 3.14 Å, all at 4.68 Å and none at 4.71 Å, −26; parallel, 0. With each relaxed and with the full k-points, this state lies 39 meV per Cu below parallel spins. The list leaves out further states, from −20 up. In the list, the state at 0 is a metal.", "Band gap (rev-vdW-DF2): 0.52 eV, indirect. The least direct gap is 0.60 eV. That is in the zone of the magnetic cell, which is twice as large as the crystal's primitive cell and folds its bands."]}, "run_times": {"this_calculation": ["VASP, rev-vdW-DF2 single point, 10 runs (12 atoms): from 88 s (108 k-points, light settings) to 17 min (360 k-points, spin-polarised) on 16 vCPUs, summing to 54 min.", "VASP, rev-vdW-DF2 single point, 9 runs (24 atoms, spin-polarised): from 2.8 min (54 k-points, light settings) to 14 min (192 k-points) on 32 vCPUs, summing to 52 min.", "The learned potential PET-OMat, finite-difference Hessian to precondition DFT's relaxation, 2 runs: 12 s (12 atoms) and 12 s (24 atoms) on 4 vCPUs (AMD EPYC).", "VASP, rev-vdW-DF2 relaxation (12 atoms, 160 k-points, spin-polarised, 5 steps): 13 min on 16 vCPUs (AMD EPYC).", "VASP, rev-vdW-DF2 relaxation (24 atoms, 36 k-points, spin-polarised, 4 steps): 16 min on 32 vCPUs (Intel Xeon).", "VASP, rev-vdW-DF2 single point with band energies (24 atoms, 192 k-points, bands at 365 k-points, spin-polarised): 52 min on 32 vCPUs (Intel Xeon).", "Together these used 82 vCPU-hours."]}}